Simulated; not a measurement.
{"formula": "LiCuMgS2", "space_group": "Pccm", "property": "effective masses", "method": {"name": "r²SCAN without spin–orbit coupling or phonons, as the bare bands' conductivity masses, averaged over each edge's carriers at 300 K", "program": "The DFT code and BoltzTraP2 26.3.1", "known_error": "In our tests against HSE06 with spin–orbit coupling, r²SCAN's mean masses were 8% off for the electrons of 12 semiconductors and 13% off for the holes of nine, which were mostly too light."}, "notes": ["A carrier's mass is the harmonic mean over directions.", "The distance to the next band is the least at one k-point, among the states within 0.1 eV of the edge.", "Coordinates of k are in the reciprocal axes of the conventional cell.", "The remaining notes are on the crystal's structure and ground state.", "r²SCAN puts Cu's and Ag's filled d levels too high, so such a compound's gap is typically 0.6 to 1.1 eV too narrow, and can close."], "structure": {"cell": {"a": 5.349, "b": 5.668, "c": 6.347}, "sites": [["Li", "2e", 0, 0, 0.25], ["Cu", "2d", 0.5, 0, 0], ["Mg", "2h", 0.5, 0.5, 0.25], ["S", "4q", 0.2326, 0.2767, 0]], "relaxed_in": "r²SCAN", "starting_structure": "a calculated one from the Alexandria database"}, "values": {"electron_mass_mₑ": 0.43, "electron_masses_by_direction_mₑ": {"along b": 0.38, "along c": 0.46, "along a": 0.46}, "electron_density_of_states_mass_mₑ": 0.43, "effective_density_of_conduction_states_at_300_K_per_cm3": 7.1e+18, "conduction_bottom_at": "Γ", "distance_to_the_next_conduction_band_eV": 0.1, "hole_mass_mₑ": 1.5, "hole_masses_by_direction_mₑ": {"along c": 0.91, "along b": 2.3, "along a": 2.3}, "hole_density_of_states_mass_mₑ": 2.6, "effective_density_of_valence_states_at_300_K_per_cm3": 1e+20, "valence_top_at": "zone-boundary point k = (0, 0.5, 0)", "distance_to_the_next_valence_band_eV": 0.18}, "ground_state": {"method": "r²SCAN", "program": "dft", "energy_above_hull_meV_per_atom": 87, "magnetic_order": "none"}, "run_times": {"this_property": ["r²SCAN single point with band energies, 2 runs (10 atoms, 48 k-points): 14 s (bands at 35 k-points) and 19 s (bands at 63 k-points) on 4 vCPUs (Intel Xeon).", "r²SCAN single point with band energies, 4 runs (10 atoms, 48 k-points): from 5 s to 11 s (both of those: bands at 320 k-points) on 16 vCPUs, summing to 32 s.", "BoltzTraP2, band interpolation and Boltzmann transport (10 atoms, 5 bands, 564 irreducible k-points): 19 s on 4 vCPUs (Intel Xeon).", "Together these used 12 vCPU-minutes."]}}